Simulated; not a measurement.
{"formula": "Ga3Sn2", "space_group": "R-3m", "property": "plasma frequency and Fermi velocity", "method": {"name": "r²SCAN", "program": "The DFT code and BoltzTraP2 26.3.1", "known_error": "In our tests on 28 metals, its plasma frequencies missed the measured ones by 13% in the median and were mostly too high, most of all in the magnets Fe and FeSn, at 1.7 and 2.6 times the measured."}, "notes": ["BoltzTraP2 interpolated the bands from 1513 irreducible k-points. The sums over the Fermi surface are at 300 K, without spin–orbit coupling. The plasma frequency is Drude's, unscreened. All electrons are taken to have one mean free path λ, which isn't calculated. Correlations that make electrons heavier are left out.", "The remaining notes are on the crystal's structure and ground state.", "r²SCAN puts grey tin, the reference for Sn, about 0.1 eV per atom too far below white tin, the metal (against the real difference in Mehl et al., arXiv:2010.07168). So a metal's formation energy can be about 0.1 eV too high for each Sn atom, as our fit to measured intermetallics also finds, with a wide scatter. That changes its energy above the hull only where elemental Sn is a competing phase."], "values": {"plasma_frequency_eV": 9.74, "rms_fermi_velocity_1e5_m_per_s": 13.5, "resistivity_times_mean_free_path_1e-16_ohm_m2": 7.38, "lowest_plasma_frequency_eV": 9.72, "highest_plasma_frequency_eV": 9.75, "resistivity_times_mean_free_path_along_best_axis_1e-16_ohm_m2": 7.28, "resistivity_times_mean_free_path_along_worst_axis_1e-16_ohm_m2": 7.57}, "structure": {"cell": {"a": 4.025, "c": 24.083}, "sites": [["Ga", "3a", 0, 0, 0], ["Ga", "6c", 0, 0, 0.3876], ["Sn", "6c", 0, 0, 0.2086]], "relaxed_in": "r²SCAN", "starting_structure": "a calculated one from the Alexandria database"}, "ground_state": {"method": "r²SCAN", "program": "dft", "energy_above_hull_meV_per_atom": 144, "magnetic_order": "none"}, "notes_on_the_results": {"notes": ["The plasma frequency is 9.75 eV in the ab plane and 9.72 along c, with a root mean square of 9.74. On their own k-mesh, these sums have 0.45 states per eV and atom at the Fermi level.", "The resistivity times λ is 7.28 × 10⁻¹⁶ Ω m² in the ab plane and 7.57 along c, with a harmonic mean of 7.38."]}, "run_times": {"this_property": ["r²SCAN single point with band energies, 5 runs (5 atoms, 400 k-points): from 11 s (bands at 80 k-points) to 31 s (bands at 320 k-points) on 4 vCPUs (Intel Xeon), summing to 99 s.", "r²SCAN single point with band energies, 2 runs (5 atoms, 400 k-points): 8 s (bands at 564 k-points) and 26 s (bands at 1,513 k-points) on 16 vCPUs.", "BoltzTraP2, band interpolation and Boltzmann transport, 4 runs (5 atoms, 7 bands): from 10 s (80 irreducible k-points) to 20 s (1,513 irreducible k-points) on 4 vCPUs (Intel Xeon), summing to 62 s.", "Together these used 20 vCPU-minutes."]}}